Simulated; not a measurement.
{"formula": "Ba2CaAl2As4", "space_group": "C2/m", "property": "point defect", "of": {"defect": "K on Ba's site"}, "method": {"name": "HSE06 supercell at one k-point, with the atoms held where r²SCAN+rVV10 left them after a search in PBEsol, and corrected for its size", "program": "VASP 6.6.1, with our DFT code for the band gap and the permittivities, and pydefect 0.10.1 for the correction"}, "notes": ["Charges from +1 to −1 were calculated, in a supercell of 54 atoms whose images lie 11.0 Å apart. There, at one mean-value k-point, away from Γ, VASP relaxed eight defect structures with PBEsol, and then, with r²SCAN+rVV10, the best at each charge that the defect held. A relaxation stops, often at its first step in the second functional, once it is predicted to gain under 4 meV more in the first or 8 meV in the second, and that gain is counted. One that runs out of steps may have up to 50 meV left. The size correction (after Kumagai and Oba) uses a static permittivity of 15.1 to 17.9 by axis.", "Only the nearest neighbours are listed, so longer bonds may be left out.", "A shallow level's depth isn't the hybrid's own, since the model takes its mass and permittivity from the study in r²SCAN."], "caution": "Some of these results are doubtful; see the notes after them.", "values": {"host_band_gap_eV": 0.84, "stable_charges": [0, -1], "transition_levels": [{"charges": "0/-1", "above_valence_band_eV": 0.04, "below_conduction_band_eV": 0.8, "kind": "shallow acceptor"}]}, "structure": {"cell": {"a": 15.914, "b": 4.129, "c": 7.767, "beta": 109.65}, "sites": [["Ba", "4i", 0.1235, 0, 0.5445], ["Ca", "2a", 0, 0, 0], ["Al", "4i", 0.3296, 0, 0.0231], ["As", "4i", 0.2106, 0, 0.181], ["As", "4i", 0.475, 0, 0.2502]], "relaxed_in": "r²SCAN+rVV10", "starting_structure": "a calculated one from the Alexandria database"}, "ground_state": {"method": "r²SCAN+rVV10", "program": "our DFT code", "energy_above_hull_meV_per_atom": 5, "magnetic_order": "none"}, "notes_on_the_results": {"notes": ["VASP then ran HSE06 on two of the defect's structures and on the perfect cell, with the atoms held. Those are the states that were stable in r²SCAN or might become so, and the hybrid hasn't tested any other charge. The valence-band top is the perfect cell's highest level, moved by r²SCAN's step from its k-point to the true top, and the gap of 0.8 eV is HSE06's by our DFT code.", "As the Fermi level rises through the gap, the defect's charge goes from 0 to −1. (0/−1) is shallow: no deeper state of its hole was found, and a hydrogen-like model with a calculated band mass of 0.73 free-electron masses binds it by roughly 0.035 eV. No positive state was found to be stable in the gap.", "Counting from the valence-band top, the study from r²SCAN+rVV10's energies, in the same gap, has (0/−1) shallow, about 0.035 eV from the valence-band top by a hydrogen-like model.", "At a charge of −1, it has 7 As at 3.42 to 3.47 Å, 3 Ba at 3.69 to 4.06 Å, 3 Al at 3.82 to 4.00 Å and 1 Ca at 3.98 Å, where Ba had 7 As at 3.31 to 3.54 Å, 3 Ba at 3.75 to 4.13 Å, 3 Al at 3.80 to 4.05 Å and 1 Ca at 4.02 Å.", "In HSE06 some of the charge is in a band at a charge of 0, so that state is left out.", "These further numbers aren't settled. A state at a charge of 0 isn't counted, since some of the charge is in a band. If it is counted, then by HSE06's own states, at 0 and −1, (0/−1) lies 0.22 eV above the valence-band top. The energy of so spread a hole depends on the cell. At its one k-point, the perfect crystal's highest filled level lies 0.03 eV below the valence-band top, and the hole gains up to 0.09 eV by exchange with itself.", "The remaining notes are on the crystal's structure and ground state.", "At its size, the gap in r²SCAN+rVV10 is typically 20 to 40% too narrow, by our tests, and can be under half the real one."], "on_the_method": {"known_error": "Only two deep acceptors' levels were checked, which were 0.06 and 0.13 eV deeper than measured."}}, "run_times": {"this_property": ["Our DFT code, r²SCAN single point, 2 runs (9 atoms): 9 s (48 k-points) and 16 s (160 k-points) on 4 vCPUs (AMD EPYC).", "Our DFT code, r²SCAN single point with band energies (9 atoms, 96 k-points, bands at 178 k-points): 15 s on 16 vCPUs (AMD EPYC).", "Our DFT code, r²SCAN single point with band energies, 2 runs (9 atoms, 96 k-points): 19 s (bands at 32 k-points) and 19 s (bands at 26 k-points) on 4 vCPUs (AMD EPYC).", "Our DFT code, HSE06 single point with band energies (9 atoms, 80 k-points, bands at 2 k-points): 2.4 min on 16 vCPUs (AMD EPYC).", "Our DFT code, r²SCAN single point with band energies (9 atoms, 80 k-points, bands at 4 k-points): 10 s on 4 vCPUs (AMD EPYC).", "Our DFT code, r²SCAN DFPT Γ-point phonons, permittivity and Born charges with their ground state (9 atoms, 160 k-points, further k-points of its own for the field's response): 95 s on 16 vCPUs (AMD EPYC).", "pydefect, finite-size charge corrections, 8 runs: 2 s each on 4 vCPUs (Intel Xeon), summing to 16 s.", "Its runs, timed or not, include those on the perfect crystal, and the semilocal search for the defect's structures."]}}